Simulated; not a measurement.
{"formula": "MgCuP", "space_group": "Pnma", "property": "point defect", "of": {"defect": "interstitial Mg"}, "method": {"name": "r²SCAN supercell at one k-point, searched from several starting structures in PBEsol, corrected for its size, and set against HSE06's band edges", "program": "VASP 6.6.1, with our DFT code for the band edges and the permittivity, and pydefect 0.10.1 for the correction", "known_error": "This sort of defect wasn't checked systematically, but donors' levels deeper than 0.1 eV were 0.4 eV from measured ones on average, and anion vacancies' 0.6 eV; formation energies were 0.5 eV off for Schottky and Frenkel pairs, nearly all in halides, and a like calculation of neutral oxygen vacancies was 0.8 eV off."}, "notes": ["Charges from +2 to 0 were calculated, in a supercell of 48 atoms whose images lie 9.6 Å apart. There, at one mean-value k-point, away from Γ, VASP relaxed ten defect structures with PBEsol, and then, with r²SCAN, the best at each charge that the defect held. A relaxation stops, often at its first step in the second functional, once it is predicted to gain under 4 meV more in the first or 8 meV in the second, and that gain is counted. One that runs out of steps may have up to 50 meV left. The size correction (after Kumagai and Oba) uses a static permittivity of 20 to 23 by axis.", "Aligned by the mean electrostatic potential, HSE06's valence-band top lies 0.41 eV below r²SCAN's, and its conduction-band bottom 0.12 eV below r²SCAN's, whose gap is 0.21 eV with the supercell's settings. Unless it is said below, a deep level stays put while those edges move, so its depth changes by that edge's shift.", "Only its likeliest places were calculated, so a lower one may have been missed. Only the nearest neighbours are listed, so longer bonds may be left out."], "caution": "The crystal's structure or ground state is in some doubt; see the notes after the results.", "structure": {"cell": {"a": 6.494, "b": 3.824, "c": 7.089}, "sites": [["Mg", "4c", 0.0311, 0.25, 0.1802], ["Cu", "4c", 0.1253, 0.25, 0.5615], ["P", "4c", 0.2537, 0.25, 0.8785]], "relaxed_in": "r²SCAN", "starting_structure": "a calculated one from the Materials Project"}, "values": {"host_band_gap_eV": 0.49, "stable_charges": [2, 1, 0], "further_charges_may_be_stable": true, "transition_levels": [{"charges": "+2/+1", "above_valence_band_eV": 0.46, "below_conduction_band_eV": 0.04, "kind": "shallow donor"}, {"charges": "+1/0", "above_valence_band_eV": 0.48, "below_conduction_band_eV": 0.01, "kind": "shallow donor"}], "formation_energy_with_fermi_level_at_valence_band_top_eV": {"+2": 2.71, "+1": 3.16, "0": 3.65}, "formation_energy_with_fermi_level_in_mid_gap_eV": 3.2, "growth_for_these_energies": {"favours_the_defect": "most", "chemical_potentials_from_elements_at_0_K_eV": {"Mg": -1.05}, "in_equilibrium_with": ["elemental Cu", "solid Mg₃P₂ from the Materials Project"]}, "opposite_growth": {"chemical_potentials_from_elements_at_0_K_eV": {"Mg": -1.24}, "in_equilibrium_with": ["solid Cu₂P from Alexandria", "solid CuP₂ from the Materials Project"], "adds_to_formation_energy_eV": 0.19}}, "ground_state": {"method": "r²SCAN", "program": "our DFT code", "energy_above_hull_meV_per_atom": 0, "magnetic_order": "none"}, "notes_on_the_results": {"notes": ["The level (+2/+1) is shallow: no deeper state of its electron was found by a search that began in PBEsol, and a hydrogen-like model with a calculated band mass of 0.34 free-electron masses binds it by roughly 0.039 eV. The level (+1/0) is shallow: no deeper state of its electron was found by a search that began in PBEsol, and a hydrogen-like model with a calculated band mass of 0.34 free-electron masses binds it by under 0.01 eV.", "At a charge of +2, it has 4 P at 2.44 to 2.49 Å, 3 Cu at 2.76 Å and 1 Mg at 2.91 Å, and one Cu atom has moved 2.8 Å away from it.", "From its element at 0 K, whatever else that would form, it costs 1.05 eV less.", "No run was made at a negative charge, since the search stops where PBEsol shows no level of the defect's own for more electrons, so such a state isn't ruled out. At a charge of +2, three of the structures began with this Mg exchanged with a nearby Cu. Low-lying results were relaxed at neighbouring charges too. The promising ones were relaxed with r²SCAN too, and were to count only where they lay over 0.05 eV below the best other structure. In VASP's runs with r²SCAN, those led to a lower structure than the rest of the search did, by 1.63 eV at +2. At +2 this Mg has taken the place of one Cu, and lies 0.08 Å from that site. So the defect is there really Mg on Cu's site, with an interstitial Cu 2.76 Å away. At +2 that Cu has 1 Cu at 2.28 Å, 4 P at 2.29 to 2.62 Å and 4 Mg at 2.37 to 2.76 Å. No barrier between the forms was calculated, so a higher one may persist, with other levels. With a shallow or a trapped carrier, the defect keeps the form that it has at the charge which binds that carrier. The distortions that might trap a carrier at +2 were sought only on the Mg and the atoms nearest it, which needn't include the displaced Cu. Once this Mg has the site of one Cu, and that atom lies about 3.2 Å away or more, the two are taken as separate defects, and aren't counted here. Those may together cost less.", "Where this defect's charge is +2, an atom has left its site, or a carrier lies some way off, so the defect has no clear centre. The size correction's point charge is then put at whichever of several places, among the defect's parts, makes the correction largest. One point charge describes so extended a defect only roughly, so that energy and its levels are less sure.", "The remaining notes are on the crystal's structure and ground state.", "In r²SCAN, a gap as narrow as this crystal's is often half the real one, or less."]}, "run_times": {"this_property": ["Our DFT code, r²SCAN single point (12 atoms, 54 k-points): 8 s on 4 vCPUs (AMD EPYC).", "Our DFT code, HSE06 single point with band energies (12 atoms, 108 k-points, bands at 3 k-points): 89 s on 16 vCPUs (AMD EPYC).", "Our DFT code, r²SCAN single point with band energies (12 atoms, 108 k-points, bands at 4 k-points): 9 s on 4 vCPUs (AMD EPYC).", "Our DFT code, r²SCAN DFPT Γ-point phonons, permittivity and Born charges with their ground state (12 atoms, 128 k-points, 432-point k-mesh for the density and further k-points of its own for the field's response): 1.9 min on 16 vCPUs (AMD EPYC).", "pydefect, finite-size charge corrections, 10 runs: 3 s each on 4 vCPUs (AMD EPYC), summing to 30 s.", "Its runs, timed or not, include those on the perfect crystal, and any on an element, but not those behind its hull of competing phases."]}}